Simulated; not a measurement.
{"formula": "Bi4Te5S", "space_group": "Cm", "property": "dielectric response", "method": {"name": "r²SCAN perturbation theory for the field, and r²SCAN+rVV10 finite displacements for the vibrations, at 0 K", "program": "dft", "known_error": "In our tests of r²SCAN on salts of Pb or Bi, without spin–orbit coupling, the static permittivity was typically 17% from the measured one and up to 68% (12 crystals), and the electronic permittivity was typically 26% too low where it was over 10 (6 crystals)."}, "notes": ["r²SCAN can greatly overstate the polar distortion of a salt of Pb or Bi, and the frequencies and the static permittivity may then be well off.", "The indices and the reflectance, at normal incidence, hold well below the gap and above the vibrations, and the polarisability is by Clausius and Mossotti's relation. A single permittivity is a mean over directions, and the single index and the reflectance follow from the mean electronic permittivity. The principal indices are listed lowest first, and the birefringence is their spread.", "Tensors have x along a and y in the plane of a and b, and a Born tensor is that of the atom at its site's listed position, with a row for each direction of the field. An element's sites are numbered in the structure's order.", "The listed frequencies are harmonic, at Γ and transverse, with each degenerate set given once. Stability away from Γ wasn't calculated.", "The static permittivity is for a cell that keeps its shape, so it leaves out any part from a piezoelectric strain.", "The remaining notes are on the crystal's structure and ground state.", "Without spin–orbit coupling, the gap in r²SCAN+rVV10 of a compound of Pb, Bi or Po can be far wider than the real one, as it is in PbTe and Bi₂Te₃.", "With spin–orbit coupling a gap in r²SCAN+rVV10 is usually too narrow, so it needn't be nearer the real one than the gap without."], "caution": "Some of these results are doubtful; see the notes after them.", "values": {"static_permittivity": 82.2, "electronic_permittivity": 22.2, "ionic_permittivity": 60.0, "refractive_index": 4.72, "principal_refractive_indices": [4.051, 4.98, 5.051], "birefringence": 1.0, "reflectance_below_the_gap": 0.423, "electronic_polarisability_Å3_per_formula_unit": 70.3, "static_permittivity_tensor": [[22.4, 0, -9.2], [0, 127, 0], [-9.2, 0, 97.4]], "electronic_permittivity_tensor": [[16.5, 0, -1.0], [0, 25.5, 0], [-1.0, 0, 24.7]], "born_charges_e": [{"site": "Bi1", "mean": 6.28, "tensor": [[3.13, 0, -1.17], [0, 8.26, 0], [-1.31, 0, 7.43]]}, {"site": "Bi2", "mean": 5.07, "tensor": [[2.64, 0, -0.89], [0, 6.13, 0], [-0.77, 0, 6.44]]}, {"site": "Bi3", "mean": 6.12, "tensor": [[3.1, 0, 0.01], [0, 7.25, 0], [0.08, 0, 8.01]]}, {"site": "Bi4", "mean": 5.85, "tensor": [[3.44, 0, -0.06], [0, 7.31, 0], [-0.22, 0, 6.8]]}, {"site": "Te1", "mean": -5.33, "tensor": [[-4.71, 0, -0.03], [0, -5.78, 0], [0.07, 0, -5.51]]}, {"site": "Te2", "mean": -2.92, "tensor": [[-0.8, 0, 0.36], [0, -3.96, 0], [0.51, 0, -4.01]]}, {"site": "Te3", "mean": -4.44, "tensor": [[-3.34, 0, 0.41], [0, -4.99, 0], [0.34, 0, -4.99]]}, {"site": "Te4", "mean": -2.69, "tensor": [[-0.58, 0, 0.48], [0, -3.88, 0], [0.31, 0, -3.62]]}, {"site": "Te5", "mean": -3.54, "tensor": [[-1.29, 0, 0.36], [0, -4.48, 0], [0.38, 0, -4.86]]}, {"site": "S", "mean": -4.38, "tensor": [[-1.58, 0, 0.53], [0, -5.86, 0], [0.63, 0, -5.7]]}], "infrared_active_frequencies_cm-1": [32, 34, 39, 39, 51, 55, 59, 64, 64, 64, 78, 78, 87, 100, 103, 103, 104, 109, 111, 111, 114, 126, 136, 147, 161, 193, 208], "permittivity_that_each_adds": [0.24, 9.41, 0.04, 0.14, 4.92, 0.0, 0.72, 13.6, 14.1, 6.08, 4.11, 1.97, 0.04, 0.1, 0.02, 0.06, 0.24, 0.17, 0.11, 0.01, 0.89, 0.24, 0.16, 0.15, 1.37, 0.75, 0.38], "other_optical_frequencies_cm-1": [], "highest_polar_longitudinal_frequency_cm-1": 218}, "structure": {"cell": {"a": 20.866, "b": 4.335, "c": 7.49, "beta": 97.09}, "sites": [["Bi", "2a", 0, 0, 0], ["Bi", "2a", 0.2017, 0, 0.4103], ["Bi", "2a", 0.4974, 0, 0.5204], ["Bi", "2a", 0.6968, 0, 0.9108], ["Te", "2a", 0.0997, 0, 0.7068], ["Te", "2a", 0.2827, 0, 0.0997], ["Te", "2a", 0.5962, 0, 0.21], ["Te", "2a", 0.7838, 0, 0.6107], ["Te", "2a", 0.9161, 0, 0.3146], ["S", "2a", 0.4359, 0, 0.8204]], "relaxed_in": "r²SCAN+rVV10", "starting_structure": "a calculated one, made by putting other elements into a structure from the Materials Project or the Crystallography Open Database and relaxing it with the learned potential PET-OMat"}, "ground_state": {"method": "r²SCAN+rVV10", "program": "dft", "energy_above_hull_meV_per_atom": 28, "magnetic_order": "none"}, "notes_on_the_results": {"notes": ["Light that passes straight through the layers has indices of 4.980 and 5.051, which differ by 0.071. The least direct gap is only 0.67 eV in r²SCAN, whose gaps are usually too narrow, and spin–orbit coupling is left out, so the electronic permittivity and the figures that follow from it may be far off.", "For a field straight across the layers the static permittivity is 21.3. Of the 60.0 that the ions add to the mean permittivity, 14.1 comes from the vibration at 64 cm⁻¹ (kinetic energy 49% Bi and 47% Te), 13.6 from that at 64 cm⁻¹ (63% Te and 31% Bi) and 9.41 from that at 34 cm⁻¹ (87% Bi and 13% Te). The lowest vibration that adds 0.1 or more is at 32 cm⁻¹ (80% Bi and 20% Te), and adds 0.24. The polar vibrations' mean frequency, weighted by what each adds and taken over inverse squares, is 54 cm⁻¹.", "The lowest optical vibration's kinetic energy is 80% Bi and 20% Te, and the highest one's 87% S and 11% Bi.", "Spin–orbit coupling closes the gap in r²SCAN+rVV10, so these values, which leave it out, may be far off."]}, "run_times": {"this_property": ["r²SCAN+rVV10 finite-difference Γ-point phonons with their ground state (10 atoms, 135 k-points): 5.3 min on 16 vCPUs (AMD EPYC).", "r²SCAN DFPT permittivity and Born charges with their ground state (10 atoms, 135 k-points, further k-points of its own for the field's response): 10 min on 4 vCPUs (Intel Xeon 6975P-C).", "Together these used 2.1 vCPU-hours."]}}